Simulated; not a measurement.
{"formula": "CaGeSi", "space_group": "P2/m", "property": "electric field gradients and quadrupole couplings", "method": {"name": "r²SCAN", "program": "dft", "known_error": "In our tests on 74 crystals, 83 quadrupole couplings of various elements lay typically 10% from the measured ones, and within 25% four times in five, though small ones can be far off."}, "notes": ["The gradients are for atoms at rest. Vzz is the tensor's principal value of largest size. A coupling is the size of eQVzz/h, for the isotope's tabulated quadrupole moment Q (Stone, IAEA, INDC(NDS)-0833, 2021). A site's number counts its element's sites in the structure's order."], "caution": "Some of these results are doubtful; see the notes after them.", "structure": {"cell": {"a": 5.721, "b": 3.903, "c": 6.756, "beta": 113.14}, "sites": [["Ca", "1a", 0, 0, 0], ["Ca", "1f", 0, 0.5, 0.5], ["Ge", "2m", 0.3999, 0, 0.7954], ["Si", "2n", 0.4048, 0.5, 0.306]], "relaxed_in": "r²SCAN", "starting_structure": "a calculated one from the Alexandria database"}, "values": {"sites": {"Ca1": {"Vzz_1e21_V_per_m2": -1.45, "asymmetry": 0.11, "Vzz_axis": "towards a neighbouring Ge", "isotope": "43Ca", "quadrupole_coupling_size_MHz": 1.43, "highest_NQR_line_MHz": 0.305}, "Ca2": {"Vzz_1e21_V_per_m2": -1.56, "asymmetry": 0.1, "Vzz_axis": "towards a neighbouring Si", "isotope": "43Ca", "quadrupole_coupling_size_MHz": 1.54, "highest_NQR_line_MHz": 0.33}, "Ge": {"Vzz_1e21_V_per_m2": -7.85, "asymmetry": 0.36, "isotope": "73Ge", "quadrupole_coupling_size_MHz": 37.2, "highest_NQR_line_MHz": 6.14}, "Si": {"Vzz_1e21_V_per_m2": -3.23, "asymmetry": 0.31}}}, "ground_state": {"method": "r²SCAN", "program": "dft", "energy_above_hull_meV_per_atom": 16, "magnetic_order": "none"}, "notes_on_the_results": {"notes": ["At Ge and Si, a coarser mesh of k-points may change the gradient by up to a quarter, or by 0.04 × 10²¹ V/m² where it is small.", "The remaining notes are on the crystal's structure and ground state.", "Another structure of this formula, one from OQMD in space group R-3m, lies 7 meV per atom below the crystal."]}, "run_times": {"this_property": ["r²SCAN single point with electric field gradients, 2 runs (6 atoms): 7 s (1,344 k-points) and 19 s (2,808 k-points) on 16 vCPUs (Intel Xeon)."]}}